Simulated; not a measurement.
{"subject": "Diffusion of one Co adatom on Al(111)", "series": ["Adatoms on Al(111), in which the adatom changes", "Co adatoms on metals' close-packed faces, in which the substrate's metal changes"], "substrate": "The cell has Al₆₄ and one adatom, in 11.28 × 11.28 Å at 60°, and is 22.4 Å high. It was cut from the fcc crystal (a = 3.990 Å in r²SCAN+rVV10), with close-packed rows along x, and its lowest 32 atoms are held. The clean slab was relaxed in each semilocal method, also from one random shake, which found nothing lower by over 0.02 eV. No other reconstruction was tried, whatever the real face does.", "method": {"r²SCAN+rVV10": "Plane-wave PAW in the DFT code, with a cutoff of 510 eV (the middle of a smooth one), 3 × 3 k-points centred on Γ, Gaussian smearing of 0.15 eV extrapolated to zero, and a dipole correction. Spin is collinear, with a free moment. Each site and saddle is converged to 0.03 eV/Å on DFT's own forces, and each saddle's DFT curvature along its path is negative or nearly zero, unless a doubt says otherwise. Forces had an SCF tolerance of 1e-6 eV an atom, which is looser than the default. Each energy had the default, and the program's search for lower electronic states.", "PBEsol": "Converged in the same way at its own lattice constant (+0.6%), with a cutoff of 420 eV. r²SCAN+rVV10's points didn't give its barriers, so it had a search of its own, from those paths.", "RPBE": "Converged in the same way at its own lattice constant (+1.9%), with a cutoff of 420 eV. r²SCAN+rVV10's points didn't give its barriers, so it had a search of its own, from those paths.", "search": "The learned potential PET-OMat-S v1.0.0, corrected to this case's 21 r²SCAN+rVV10 points, proposed the structures. From 6 unlike places it found 3 sites and traced 3 paths between sites. Exchange with the surface's atoms isn't covered. Every energy here is DFT's, but which sites a saddle joins, and the stability of each point in other directions, rest on that corrected potential.", "left_out": "The energies have no zero-point or thermal part, and no spin–orbit coupling. The cell is neutral, and the surface has no defects but those named."}, "known_errors": ["Against 87 measured barriers on flat faces, mostly of metals, r²SCAN+rVV10's median error is 26% (0.08 eV), more often too high than too low, which misses our mark of 20%. Between cases that share an adatom or a substrate and differ by over 0.1 eV, it has the right order in 169 of 186 pairs, with a mean error of 47% of the mean difference. The measurements have errors too, and those of different laboratories sometimes differ severalfold. On the 67 that all three have, the median errors are 25% in r²SCAN+rVV10, 26% in PBEsol and 19% in RPBE.", "Against 26 measured adsorption energies of metal atoms, nearly all on metals, r²SCAN+rVV10's median error is 26% (0.53 eV; always guessing the measured median gives 15%), and it binds too strongly in 21. That misses our mark of 10%.", "A harder search from other starts, begun on another potential, was made for 24 random cases of this sort. It changed none of 31 barriers by over 0.03 eV, and 2 more had a value in only one of the searches. Rearranged structures are only met by chance, and it met one over 0.1 eV below the usual search's lowest in 1 of those cases. In one its lowest site was 1.6 eV (20%) higher.", "In 15 random cases on flat metals, two more layers with a finer k-mesh and more vacuum changed barriers by a mean of 0.01 eV (2% of their mean size) and at most 0.03 eV, and adsorption energies by a mean of 0.04 eV (1% or less of their mean size) and at most 0.14 eV. In 1 case the larger cell gave no barrier. In one more the two cells' lowest sites were unlike structures, 2.8 eV apart.", "In 11 random cases on flat metals, a wider cell changed barriers by a mean of 0.01 eV (3% of their mean size) and at most 0.07 eV, and adsorption energies by a mean of 0.04 eV (1% of their mean size) and at most 0.11 eV. In one more the two cells' lowest sites were unlike structures, 1.1 eV apart."], "meanings": "An adsorption energy is from the clean slab and the free atom, and is negative where the atom binds. A barrier for hopping is the highest saddle on the lowest route that was found from the adatom's lowest site to a copy of it, less that site's energy. A structure counts as rearranged, and not as a site, if an atom of the slab has left its place, or if the adatom lies over 2 Å below where it would touch the slab from above (by covalent radii). In an exchange the adatom takes a surface atom's place, and that atom becomes the adatom. Its barrier also counts from the lowest site.", "doubts": ["Some of these results are doubtful; see the notes after them."], "energies_eV": {"barrier for hopping, in the easiest direction": {"r²SCAN+rVV10": 0.118, "PBEsol": 0.208, "RPBE": 0.163}, "barrier for exchange with a surface atom": {"RPBE": 0.131}, "adsorption energy": {"r²SCAN+rVV10": -3.165, "PBEsol": -4.297, "RPBE": -3.125}, "adsorption energy in the rearranged structure": {"r²SCAN+rVV10": -4.755}}, "agreement_between_methods": ["The barrier for hopping spans 0.090 eV among these 3 methods, or 55% of their mean size.", "The adsorption energy spans 1.172 eV among these 3 methods, or 33% of their mean size.", "They agree on the sign of each energy that more than one of them gives."], "rates_per_second": {"about": "At 25, 100, 250 and 400 °C, for crossing one copy of that saddle from the site that its barrier counts from, by transition-state theory with no tunnelling or recrossing. Every method takes r²SCAN+rVV10's prefactors, which treat the adatom alone, on a held slab, as a quantum harmonic oscillator. The prefactors haven't been checked against measurements, and an error of 0.1 eV in a barrier changes a rate 49-fold at 25 °C and 5.6-fold at 400 °C.", "hopping, in the easiest direction": {"prefactor": "3.8e12, 3.8e12, 3.8e12, 3.8e12 (from vibrations of 3.7, 3.8 and 5.1 THz at the site, and 3.8 and 5.0 THz across the saddle)", "note": "The barrier is under 3 kT from 250 °C in r²SCAN+rVV10, and from 400 °C in RPBE. The motion is then no longer by separate hops, and the rate is only a scale.", "r²SCAN+rVV10": "3.8e10, 9.6e10, 2.7e11, 4.9e11", "PBEsol": "1.2e9, 5.9e9, 3.7e10, 1.0e11", "RPBE": "6.7e9, 2.4e10, 1.0e11, 2.3e11", "fastest_over_slowest": "33, 16, 7.4, 4.7"}, "exchange with a surface atom": {"prefactor": "3.8e12, 3.8e12, 3.8e12, 3.8e12 (assumed to be that for hopping in the easiest direction, so these rates may be tenfold off or more)", "note": "The barrier is under 3 kT from 250 °C in RPBE. The motion is then no longer by separate hops, and the rate is only a scale.", "RPBE": "2.3e10, 6.4e10, 2.1e11, 3.9e11"}}, "routes_in_r²SCAN+rVV10": {"barrier for hopping, in the easiest direction": "Routes of this height span the whole plane. On the corrected potential one of them has 4 moves, of 0.6, 1.1, 1.1 and 0.6 Å, and advances by (2.8, 0.0) Å."}, "sites_and_saddles_in_r²SCAN+rVV10": {"lowest site": {"place": "an hcp hollow (above an atom of the second layer)", "nearest_neighbours_A": "3 Al at 2.38", "height_over_the_clean_slab's_outermost_atom_A": 1.64, "most_displaced_atom_of_the_slab": "Al, by 0.09 Å", "adatom's_Hirshfeld_moment_muB": 1.95, "cell's_moment_muB": 2.29, "change_in_the_work_function_eV": -0.13, "atoms_around_the_adatom_A": "Co 0.00 0.00 0.00; Al 1.48 0.86 -1.65; Al -0.01 -1.72 -1.65; Al -1.50 0.86 -1.65; Al 2.81 -1.63 -1.60; Al -0.01 3.26 -1.60; Al -2.83 -1.63 -1.61; Al -0.01 0.00 -3.94"}, "saddle of the hop": {"energy_over_the_lowest_site_eV": 0.118, "place": "an fcc hollow (above no atom of the second layer)", "nearest_neighbours_A": "2 Al at 2.39, 1 Al at 2.43", "height_over_the_clean_slab's_outermost_atom_A": 1.69, "most_displaced_atom_of_the_slab": "Al, by 0.12 Å", "adatom's_Hirshfeld_moment_muB": 1.95, "cell's_moment_muB": 2.1, "change_in_the_work_function_eV": -0.15, "adatom's_rough_share_of_the_motion_along_the_path": 0.57, "atoms_around_the_adatom_A": "Co 0.00 0.00 0.00; Al -1.39 -0.95 -1.69; Al 0.14 1.68 -1.69; Al 1.56 -0.90 -1.63; Al -2.66 1.54 -1.63; Al 0.11 -3.33 -1.67; Al 2.94 1.57 -1.67"}, "other site 1": {"energy_over_the_lowest_site_eV": 0.002, "place": "0.3 Å from a bridge", "nearest_neighbours_A": "2 Al at 2.32, 1 Al at 2.49", "height_over_the_clean_slab's_outermost_atom_A": 1.56, "most_displaced_atom_of_the_slab": "Al, by 0.25 Å", "adatom's_Hirshfeld_moment_muB": 1.86, "cell's_moment_muB": 2.18, "change_in_the_work_function_eV": -0.1, "atoms_around_the_adatom_A": "Co 0.00 0.00 0.00; Al -1.07 1.26 -1.63; Al 0.56 -1.56 -1.63; Al 1.78 1.03 -1.41; Al -2.21 -1.28 -1.38; Al 0.45 0.26 -3.85; Al 0.46 3.59 -1.56; Al 3.34 -1.40 -1.56"}, "rearranged structure": {"energy_over_the_lowest_site_eV": -1.591, "place": "beneath the surface", "nearest_neighbours_A": "1 Al at 2.31, 4 Al at 2.34, 1 Al at 2.58, 2 Al at 2.63", "height_over_the_clean_slab's_outermost_atom_A": -0.59, "most_displaced_atom_of_the_slab": "Al, by 1.34 Å, with its neighbours 1 Co at 2.31, 2 Al at 2.61 Å", "adatom's_Hirshfeld_moment_muB": 0.0, "change_in_the_work_function_eV": -0.03, "atoms_around_the_adatom_A": "Co 0.00 0.00 0.00; Al -1.36 -0.79 1.70; Al 2.23 -0.37 0.60; Al 0.79 2.12 0.60; Al 0.75 -1.25 -1.83; Al -0.70 1.28 -1.83; Al -1.96 -1.13 -1.26; Al 0.46 -2.53 0.53; Al -1.96 1.67 0.53; Al 2.08 1.20 -1.69; Al -2.34 -3.03 0.80; Al -3.79 -0.51 0.80; Al 0.71 0.41 -4.01; Al -3.54 1.18 -1.72; Al -0.75 -3.66 -1.72; Al 3.58 -1.22 -1.74; Al 0.74 3.71 -1.74"}}, "in_the_other_searches": {"PBEsol": {"lowest site": {"place": "a bridge", "nearest_neighbours_A": "2 Al at 2.21, 1 Al at 2.40, 1 Al at 2.48", "size_of_the_adatom's_moment_muB": 0.0}, "saddle of the easiest hop": {"place": "an fcc hollow (above no atom of the second layer)", "nearest_neighbours_A": "2 Al at 2.25, 1 Al at 2.26", "size_of_the_adatom's_moment_muB": 0.0}}, "RPBE": {"lowest site": {"place": "a bridge", "nearest_neighbours_A": "2 Al at 2.26, 1 Al at 2.47, 1 Al at 2.55", "size_of_the_adatom's_moment_muB": 0.76}, "saddle of the easiest hop": {"place": "an fcc hollow (above no atom of the second layer)", "nearest_neighbours_A": "2 Al at 2.30, 1 Al at 2.32", "size_of_the_adatom's_moment_muB": 0.71}}}, "clean_surface": {"work_function_eV": {"r²SCAN+rVV10": 4.14, "PBEsol": 4.09, "RPBE": 3.94}}, "free_atom": {"moment_muB": {"r²SCAN+rVV10": 3.0, "PBEsol": 3.0, "RPBE": 3.0}}, "notes_on_the_results": {"doubts": ["PBEsol converged on a lower minimum than the one given, which the search's last paths don't include, so it may have missed a lower site.", "The search met a structure in which the atom has gone beneath the surface, or displaced or reacted with its atoms, and which is 1.59 eV lower in r²SCAN+rVV10, 1.82 eV lower in PBEsol and 1.52 eV lower in RPBE. So any barriers are those of a metastable adatom, and the barrier to that structure, which wasn't calculated, may be lower.", "The methods give the adatom unlike spins at its lowest site, with 1.9 μB in r²SCAN+rVV10, 0.0 μB in PBEsol and 0.8 μB in RPBE."]}, "run_times": ["r²SCAN+rVV10 relaxation of a bulk metal in the DFT code (1 atoms): 7 s on 8 vCPUs (AMD EPYC).", "r²SCAN+rVV10 relaxation of a clean slab (64 atoms): 74 s on 16 vCPUs (AMD EPYC).", "search for sites and paths on the learned potential PET-OMat-S v1.0.0 (65 atoms): 175 s on 8 vCPUs (Intel Xeon).", "r²SCAN+rVV10 single points that steer the search in the DFT code, 6 runs (65 atoms): 32 to 174 s each on 16 vCPUs (AMD EPYC, Intel Xeon, Intel Xeon 6975P-C).", "search for sites and paths on the learned potential PET-OMat-S v1.0.0, corrected to the DFT points so far, 19 runs (65 atoms): 88 to 326 s each on 8 vCPUs (AMD EPYC, Intel Xeon).", "r²SCAN+rVV10 points that settle a minimum, and its search for lower states, in the DFT code, 3 runs (65 atoms): 272 to 374 s each on 16 vCPUs (AMD EPYC 9755, Intel Xeon).", "r²SCAN+rVV10 points that settle a saddle, and its search for lower states, in the DFT code, 2 runs (65 atoms): 225 to 1,107 s each on 16 vCPUs (AMD EPYC, Intel Xeon Platinum 8488C).", "r²SCAN+rVV10 single point of a clean slab, with the search for lower states, in the DFT code (64 atoms): 131 s on 16 vCPUs (AMD EPYC).", "r²SCAN+rVV10 states of a free atom in the DFT code (1 atoms): 152 s on 8 vCPUs (AMD EPYC).", "r²SCAN+rVV10 single points for the adatom's vibrations in the DFT code, 2 runs (65 atoms): 306 to 694 s each on 16 vCPUs (AMD EPYC 9755, Intel Xeon).", "PBEsol relaxation of a bulk metal in the DFT code (1 atoms): 5 s on 8 vCPUs (AMD EPYC).", "PBEsol relaxation of a clean slab, 2 runs (64 atoms): 7 to 40 s each on 16 vCPUs (AMD EPYC).", "PBEsol single point of a clean slab, with the search for lower states, in the DFT code (64 atoms): 60 s on 16 vCPUs (AMD EPYC).", "PBEsol states of a free atom in the DFT code (1 atoms): 26 s on 8 vCPUs (AMD EPYC).", "PBEsol points that settle a minimum, and its search for lower states, in the DFT code, 4 runs (65 atoms): 143 to 397 s each on 16 vCPUs (AMD EPYC, AMD EPYC 9755, Intel Xeon).", "PBEsol points that settle a saddle, and its search for lower states, in the DFT code, 3 runs (65 atoms): 154 to 402 s each on 16 vCPUs (AMD EPYC, AMD EPYC 9755, Intel Xeon).", "PBEsol single points that steer the search in the DFT code, 4 runs (65 atoms): 64 to 125 s each on 16 vCPUs (AMD EPYC 9755, Intel Xeon).", "PBEsol points that settle a minimum, and its search for lower states, in the DFT code (65 atoms): 24 s on one H100.", "RPBE relaxation of a bulk metal in the DFT code (1 atoms): 6 s on 8 vCPUs (AMD EPYC).", "RPBE relaxation of a clean slab, 2 runs (64 atoms): 7 to 44 s each on 16 vCPUs (AMD EPYC).", "RPBE single point of a clean slab, with the search for lower states, in the DFT code (64 atoms): 57 s on 16 vCPUs (AMD EPYC).", "RPBE states of a free atom in the DFT code (1 atoms): 30 s on 8 vCPUs (AMD EPYC).", "RPBE points that settle a minimum, and its search for lower states, in the DFT code, 3 runs (65 atoms): 93 to 247 s each on 16 vCPUs (AMD EPYC, Intel Xeon).", "RPBE points that settle a saddle, and its search for lower states, in the DFT code, 2 runs (65 atoms): 102 to 363 s each on 16 vCPUs (AMD EPYC, Intel Xeon).", "RPBE single points that steer the search in the DFT code (65 atoms): 76 s on 16 vCPUs (Intel Xeon).", "RPBE points that settle a minimum, and its search for lower states, in the DFT code (65 atoms): 28 s on one H100.", "RPBE single points that steer the search in the DFT code (65 atoms): 18 s on one H100.", "RPBE points that settle a saddle, and its search for lower states, in the DFT code, 3 runs (65 atoms): 37 to 78 s each on one H100.", "r²SCAN+rVV10 points that settle a minimum, and its search for lower states, in the DFT code (65 atoms): 30 s on one H100."]}